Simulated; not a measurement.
{"formula": "ReB2", "space_group": "P6_3/mmc", "property": "relaxed structure and ground state", "method": {"name": "PBE", "program": "dft", "in_general": "The crystal is relaxed with density functional theory in a plane-wave PAW code, using PBE, a GGA functional, with spin. DFT starts from a learned potential's guess (PET-MAD or PET-OMat) where that lies near the starting structure, and from the starting structure too where the guess goes far. A few collinear magnetic orders are tried wherever a moment survives, and the relaxation keeps the starting symmetry unless such an order lowers it. All this is at 0 K, for perfectly ordered crystals, without zero-point energy, spin–orbit coupling, a Hubbard U or long-range dispersion forces."}, "structure": {"cell": {"a": 2.911, "c": 7.494}, "sites": [["Re", "2c", "1/3", "2/3", 0.25], ["B", "4f", "1/3", "2/3", 0.5477]], "relaxed_in": "PBE", "starting_structure": "a measured one from the Crystallography Open Database", "before_relaxation": {"space_group": "P6_3/mmc", "cell": {"a": 2.9, "c": 7.478}, "sites": [["Re", "2c", "1/3", "2/3", 0.25], ["B", "4f", "1/3", "2/3", 0.548]]}}, "values": {"volume_Å3_per_atom": 9.16, "density_g_per_cm3": 12.55, "formation_energy_eV_per_atom": -0.433, "band_gap_eV": 0.0, "magnetic_order": "none"}, "measured": ["Measured at an unlisted temperature: a = 2.900 Å and c = 7.478 Å (Acta Crystallographica, 1962; COD 2310090). The relaxed volume is 1.0% larger. In the measured cell, the relaxed fractional coordinates put every atom within 0.01 Å of its measured place."], "notes_on_the_results": {"notes": ["Relaxed ReB₂: space group P6_3/mmc, 6 atoms in the primitive cell, 9.16 Å³ per atom, 12.55 g/cm³", "Neighbours: Re has 8 B (2 at 2.23 and 6 at 2.26 Å) and 6 Re at 2.91 Å. B has 3 B at 1.83 Å and 4 Re (1 at 2.23 and 3 at 2.26 Å).", "Formation energy: −0.433 eV per atom, from hcp Re (space group P6_3/mmc) and α-rhombohedral B (space group R-3m).", "Magnetism: no moments. No lower state came from starting with parallel spins.", "Band gap (PBE): none, so it is a metal. The density of states at the Fermi level, averaged over about 0.1 eV, is 0.21 per eV per atom."]}, "run_times": {"this_calculation": ["PBE single point, 5 runs (6 atoms): from 3 s (192 k-points, spin-polarised) to 7 s (2,023 k-points) on 4 vCPUs (Intel Xeon), summing to 21 s.", "PBE relaxation, 2 runs (6 atoms): 8 s (845 k-points, 8 steps) and 8 s (2,023 k-points, 5 steps) on 4 vCPUs.", "PBE single point with band energies (6 atoms, 1,176 k-points, bands at 278 k-points): 3 s on 4 vCPUs (AMD EPYC).", "Together these used 2.7 vCPU-minutes."]}}